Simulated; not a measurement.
{"formula": "Cs2ZrAs2", "space_group": "Ibam", "property": "effective masses", "method": {"name": "r²SCAN+rVV10 without spin–orbit coupling or phonons, as the bare bands' conductivity masses, averaged over each edge's carriers at 300 K", "program": "The DFT code and BoltzTraP2 26.3.1", "known_error": "In our tests against HSE06 with spin–orbit coupling, r²SCAN's mean masses were 8% off for the electrons of 12 semiconductors and 13% off for the holes of nine, which were mostly too light."}, "notes": ["A carrier's mass is the harmonic mean over directions.", "The distance to the next band is the least at one k-point, among the states within 0.1 eV of the edge.", "Coordinates of k are in the reciprocal axes of the conventional cell."], "caution": "The crystal's structure or ground state is in some doubt; see the notes after the results.", "values": {"electron_mass_mₑ": 1.4, "electron_masses_by_direction_mₑ": {"along c": 0.79, "along a": 1.4, "along b": 4.4}, "electron_density_of_states_mass_mₑ": 2.3, "effective_density_of_conduction_states_at_300_K_per_cm3": 8.6e+19, "conduction_bottom_at": "zone-boundary point k = (0, 1, 0)", "distance_to_the_next_conduction_band_eV": 0.01, "hole_mass_mₑ": 0.44, "hole_masses_by_direction_mₑ": {"along c": 0.19, "along b": 0.8, "along a": 2.6}, "hole_density_of_states_mass_mₑ": 0.68, "effective_density_of_valence_states_at_300_K_per_cm3": 1.4e+19, "valence_top_at": "zone-boundary point k = (0, 1, 0)", "distance_to_the_next_valence_band_eV": 0.61}, "structure": {"cell": {"a": 7.859, "b": 14.471, "c": 6.957}, "sites": [["Cs", "8j", 0.1386, 0.3457, 0], ["Zr", "4a", 0, 0, 0.25], ["As", "8j", 0.1769, 0.0951, 0]], "relaxed_in": "r²SCAN+rVV10", "starting_structure": "a calculated one from the Alexandria database"}, "ground_state": {"method": "r²SCAN+rVV10", "program": "dft", "energy_above_hull_meV_per_atom": 0, "magnetic_order": "none"}, "notes_on_the_results": {"notes": ["The remaining notes are on the crystal's structure and ground state.", "At its size, the gap in r²SCAN+rVV10 is typically 20 to 40% too narrow, by our tests, and can be under half the real one."]}, "run_times": {"this_property": ["r²SCAN+rVV10 single point with band energies, 6 runs (10 atoms, 72 k-points): from 8 s (bands at 30 k-points) to 35 s (bands at 158 k-points) on 16 vCPUs, summing to 2.0 min.", "BoltzTraP2, band interpolation and Boltzmann transport (10 atoms, 4 bands, 658 irreducible k-points): 14 s on 4 vCPUs (AMD EPYC).", "Together these used 33 vCPU-minutes."]}}